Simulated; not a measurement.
{"formula": "AuSn4", "space_group": "Ccce", "property": "dilute substitutional solute", "of": {"solute": "Rh"}, "method": {"name": "r²SCAN supercell, relaxed in a fixed cell and corrected for its strain", "program": "dft", "known_error": "In pure non-magnetic metals, plain r²SCAN missed 22 measured heats of solution by 0.13 eV on average and up to 0.5, 32 changes of volume by 0.6 Å³ and up to 3.8, with transition metals' the worst, and 18 bindings with a vacancy by 0.07 eV and up to 0.2, and all three heats at saturation were 0.3 to 0.7 eV too high; no compound was checked."}, "notes": ["One atom of Rh took the place of one of Au or Sn in a supercell of 60 atoms that repeats every 11.9 Å, and the atoms were relaxed in the fixed cell. Each of two unlike sites was calculated.", "The values leave out spin–orbit coupling.", "The remaining notes are on the crystal's structure and ground state.", "r²SCAN puts grey tin, the reference for Sn, about 0.1 eV per atom too far below white tin, the metal (against the real difference in Mehl et al., arXiv:2010.07168). So a metal's formation energy can be about 0.1 eV too high for each Sn atom, as our fit to measured intermetallics also finds, with a wide scatter. That changes its energy above the hull only where elemental Sn is a competing phase."], "values": {"replaces": "Au", "heat_of_solution_from_its_element_eV": -1.56, "chemical_potential_of_the_replaced_atom_for_that_heat_from_its_element_eV": -0.29, "heat_of_solution_at_saturation_eV": -0.34, "change_of_volume_Å3_per_solute_atom": -10.9}, "structure": {"origin_choice": 2, "cell": {"a": 6.577, "b": 11.853, "c": 6.538}, "sites": [["Au", "4a", 0, 0.25, 0.25], ["Sn", "16i", 0.1647, 0.1194, 0.5852]], "relaxed_in": "r²SCAN", "starting_structure": "a measured one from the Crystallography Open Database"}, "ground_state": {"method": "r²SCAN", "program": "dft", "energy_above_hull_meV_per_atom": 85, "magnetic_order": "none"}, "notes_on_the_results": {"notes": ["Its heat of solution on Au is −1.56 eV, counted from fcc Rh (space group Fm-3m), so dissolving it gives off heat. By these energies the host lies above a mixture of other phases, and so can't grow in equilibrium. The conditions that those would set stand in for its growth, with a chemical potential, counted from the element at 0 K, of −0.29 eV for Au. The heat would be −0.29 eV on Sn. At saturation the heat on Au is −0.34 eV, with chemical potentials, counted from the elements at 0 K, of −1.21 eV for Rh and −0.29 eV for Au, in equilibrium with elemental Sn, solid Au₂Sn₃ from our own calculations and solid RhSn₂ from the Materials Project. That heat depends on how stable solid Au₂Sn₃ really is, for which only a predicted structure was used. With little or no cost even then, it may dissolve far beyond the dilute limit, or form a compound that isn't listed. The host lies 85 meV per atom above its competing phases of other formulas, and is taken as level with them for the chemical potentials, which is a convention: setting them by the host and some of those phases could move a heat by many times that much.", "With the Rh on Au, relaxing moves the nearest atoms: 8 Sn by 0.13 Å inwards. The Rh stays on the site, and as nearest neighbours has 8 Sn at 2.76 Å. By the cell's stress and the host's bulk modulus, each atom of Rh would shrink the crystal by 10.9 Å³, or 43% of a mean atom's volume. For the fixed cell's strain, 0.01 eV has been taken off its energy there. The Rh has next to no moment.", "On Sn the Rh would change the volume by −7.2 Å³, ends 1.23 Å off the site, and has 5 Sn at 2.57 to 2.72 Å and 2 Au at 2.95 Å.", "No site between the atoms was calculated. Each cell was relaxed again after the Rh had been pushed 0.3 Å off its place, so that no symmetry could hold it. That gained no more than 0.02 eV. A lower form may still have been missed. Zero-point motion and the entropy of vibrations are left out.", "The remaining notes are on the crystal's structure and ground state.", "The crystal's relaxation began in space group Aea2 with 10 atoms in the primitive cell, and ended within 0.03 Å of the higher symmetry of space group Ccce."]}, "run_times": {"this_property": ["Choice of a supercell: 2 s on 16 vCPUs (Intel Xeon).", "r²SCAN single point, 7 runs: from 13 s (10 atoms, 750 k-points) to 7.8 min (60 atoms, 5×5×5 k-mesh) on 16 vCPUs (AMD EPYC), summing to 16 min.", "r²SCAN relaxation in a fixed cell, 6 runs (60 atoms, 16 k-points): from 72 s (4 steps) to 5.5 min (11 steps) on 16 vCPUs, summing to 16 min.", "Together these used 8.5 vCPU-hours.", "Its runs, timed or not, include those on the perfect crystal, but not any shared ones behind its elements' energies and its competing phases."]}}